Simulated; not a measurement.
{"formula": "HgSnS", "space_group": "P3m1", "property": "refractive index and optical absorption", "method": {"name": "r²SCAN+rVV10 by independent particles, moved to HSE06's gap, without excitons, local fields, phonons or spin–orbit coupling", "program": "dft", "known_error": "In our tests on 54 crystals with direct gaps over 1.2 eV, it missed the refractive index measured below the gap by 3% on average, while Abbe numbers were about a quarter too high, and absorption near the edge was often only half the measured."}, "notes": ["Local fields would lower the index and the absorption most for light polarised perpendicular to its layers. In our tests on four layered semiconductors, that index less the one within the layers was 0.2 to 0.6 too high, so a large birefringence may be half the real one, and a small one many times too small or of the wrong sign.", "Coordinates of k are in the reciprocal axes of the conventional cell."], "caution": "Some of these results are doubtful; see the notes after them.", "values": {"refractive_index_at_long_wavelengths": 3.22, "electronic_permittivity": 10.4, "refractive_index_at_589_nm": 3.9, "refractive_index_at_589_nm_by_polarisation": {"across c": 3.86, "along c": 4.0}, "birefringence_at_long_wavelengths": 0.105, "birefringence_at_589_nm": 0.138, "abbe_number": null, "onset_of_direct_absorption_at_1_per_μm_eV": 1.57, "onset_above_band_gap_eV": 0.89, "onset_of_direct_absorption_at_10_per_μm_eV": 1.78, "direct_absorption_at_589_nm_per_μm": 22, "efficiency_of_an_ideal_solar_cell_0.5_μm_thick_by_direct_absorption_percent": 9.3}, "structure": {"cell": {"a": 3.705, "c": 7.263}, "sites": [["Hg", "1a", 0, 0, 0], ["Sn", "1b", "1/3", "2/3", 0.4065], ["S", "1c", "2/3", "1/3", 0.6091]], "relaxed_in": "r²SCAN+rVV10", "starting_structure": "a calculated one from the Alexandria database"}, "ground_state": {"method": "r²SCAN+rVV10", "program": "dft", "energy_above_hull_meV_per_atom": 133, "magnetic_order": "none"}, "notes_on_the_results": {"notes": ["Every transition is moved up by 0.18 eV, which makes the least direct gap 1.57 eV, as in HSE06. The band gap in HSE06 is 0.68 eV, and without phonons nothing is absorbed between the two.", "The transition across r²SCAN+rVV10's least direct gap, at a point near k = (0, 0.39, 0.33), is allowed: its Kane energy 2|p|²/m is 2.07 eV, as a mean over polarisations (1.3 across c and 3.7 along c).", "Up to 9 eV, the mean ε₂, smoothed, has peaks of 9.9 at 2.3 eV, 11 at 3.5 eV, 13 at 5.0 eV and 5.4 at 7.3 eV.", "Light of 589 nm lies above the direct gap, so the index there is the real part of a complex one, which we haven't tested and which can change fast with the wavelength. The mean index doesn't rise from 656 nm to 486, where it is 4.08 and 3.37, so it has no Abbe number.", "Sunlight (AM1.5G) offers 61.1 mA/cm² above the band gap of 0.68 eV, of which a film 500 nm thick on a mirror, with no reflection at its front, absorbs 26.5 by direct transitions. With only the radiative loss of a perfect absorber with that gap, a film's efficiency would be 9.3%. With so indirect a gap a real film also absorbs with a phonon's help, as silicon does, and could be far more efficient.", "Spin–orbit coupling, which is left out, narrows the least direct gap by 0.14 eV, and may move the onsets by as much.", "The onsets share the error of HSE06's gap. In our tests on 27 semiconductors to which it gave under 1 eV, HSE06 missed the measured gap by 0.2 eV on average.", "The remaining notes are on the crystal's structure and ground state.", "Another structure of this formula, one from Alexandria in space group P2_1/m, lies 41 meV per atom below the crystal.", "In r²SCAN+rVV10, a gap as narrow as this crystal's is often half the real one, or less."]}, "run_times": {"this_property": ["HSE06 single point with band energies (3 atoms, 243 k-points, bands at 2 k-points): 13 s on 16 vCPUs (AMD EPYC).", "r²SCAN+rVV10 single point with independent-particle optics, 2 runs (3 atoms, 450 k-points): 13 s (1 k-point for the optics, 6 empty bands) and 90 s (17 empty bands) on 4 vCPUs (AMD EPYC).", "Together these used 10 vCPU-minutes."]}}